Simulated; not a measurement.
{"material": "amorphous SiO₂/largely crystalline HfO₂ with an oxide layer of 50% Sm and 50% V", "family": "dipole layers between amorphous silica and largely crystalline hafnia", "design": {"dopant": "Sm", "codopant": "V", "share": 50}, "added_cations_1e14_per_cm2": {"Sm": 3.63, "V": 3.63}, "method": "Learned potentials made this structure. NEP89 quenched the two films, and PET-MAD relaxed them, and then, with every mass set to 25 u, melted the middle of the stack at 5000 K, held it at 3200 K for 4.5 ps, cooled it to 1400 K in 9 ps and then to 100 K, and relaxed it. r²SCAN in our DFT code at 500 eV (PAW, Γ point, dipole correction) then relaxed it for up to 12 steps, towards 0.12 eV/Å. Atoms tagged 0 stayed where the potentials put them, and those tagged 2 moved as one body. The undoped stacks' and crystalline oxides' values were calculated beforehand in our DFT code, with the same PAW files. A threshold shift is the vacuum step of a blank, which is the same stack with a layer of HfO₂, less this stack's. The learned potential is poor for open 4f shells, so it melted Y in place of Sm, and only the DFT relaxation tells the two apart. There Sm is trivalent, with its 4f electrons held in the core, so their levels are left out of the gap.", "check_against_measurements": "This method missed its check: for six elements, differences between mean shifts were 0.32 V off, where 0.25 was allowed and predicting no change gives 0.44. That supports a large change's direction, and not its size. The other quantities are unchecked. No measured shift was compared for Sm. No measured shift was compared for V.", "limits": "There is no silicon channel, gate metal or fixed charge, and the layer was put at the interface by hand. The potentials have no explicit long-range electrostatics. PET-MAD's energies favour large dipoles more than r²SCAN's do, so it probably exaggerates differences between layers. The slab's free faces can set its gap. The melt's height is fixed by an assumed volume for each oxide, which the added thickness mostly repeats.", "note": "This is one small glass. Its step scatters from glass to glass by 0.6 to 1.2 V, depending on the layer, so only the mean of many is a prediction. A state's shares are as our DFT code divides it among the atoms, and another division would give other shares.", "caution": "Some of these results are doubtful; see the notes after them.", "zero_of_the_shifts": "The blank only adds HfO₂ to HfO₂, which should shift nothing, yet its vacuum step lies 0.26 ± 0.05 V from that of the stack with no layer, for an unknown cause. So the zero of these shifts is unsure by about that much, and those from the blank were mostly more negative than the measured ones. This layer's mean shift is negative from the blank and positive from the stack with no layer, so the calculation doesn't show which way it moves a threshold.", "threshold_shift_of_all_cells_V": {"mean": -0.241, "standard_error": 0.066, "cells": 127, "mean_from_the_stack_with_no_layer": 0.026}, "r2SCAN": {"vacuum_step_hafnia_less_silica_eV": -2.409, "slab_gap_eV": 1.493, "highest_filled_state_shares": {"Si": 0.03, "O": 0.96, "Hf": 0.0, "Sm": 0.02, "V": 0.0}, "lowest_empty_state_shares": {"Si": 0.0, "O": 0.25, "Hf": 0.03, "Sm": 0.0, "V": 0.72}, "threshold_shift_V": 0.626, "largest_force_left_eV_per_angstrom": 0.05, "dopants": {"Sm": {"effective_coordination_number": 5.94, "oxygen_bond_angstrom": 2.349, "share_of_its_oxygens_on_Si": 0.27, "share_of_its_oxygens_on_Hf": 0.55}, "V": {"effective_coordination_number": 4.24, "oxygen_bond_angstrom": 1.753, "share_of_its_oxygens_on_Si": 0.06, "share_of_its_oxygens_on_Hf": 0.67}}, "Si_O_Si_bridges": 44, "oxygens_on_one_Si": 8, "O_O_bonds": 0}, "structure_from_the_learned_potentials": {"cell_angstrom": [10.5, 10.5, 30.0], "elements": "Si Si Si O O Si O Si O O O O O Si O Si O Si O O O Si O O Si O O O O O Si Si Si O Si Si O Si O O O O Si O Si O O O O O Si Si O O O Si Si O O O Si O O Si O O O O O O O O O O Hf O Hf Hf Hf O O Hf O O O O O O Hf Hf O Hf Hf O O Hf Hf O O Hf Hf Hf O O O Hf O Hf O Hf Hf O O O O O Hf O O Hf O O O O O O O O O O Hf O O O O O Hf O O Hf O O O Hf Sm O O Sm O Sm O O O V O V V O O V O O O O O O Sm O", "tags": "011111111000010101011101111100100011001111100111110000000001000010010111211122221121122112212122121221212111221211121122111121211211222121222221111111111111111111111111", "positions_angstrom": [[6.223, 4.49, 6.689], [5.359, 4.49, 9.453], [9.795, 1.706, 10.567], [3.27, 2.614, 12.354], [0.216, 10.299, 14.107], [2.436, 5.364, 9.87], [1.074, 5.031, 9.09], [9.83, 10.246, 12.74], [3.804, 4.896, 9.076], [4.187, 0.811, 6.039], [7.568, 8.087, 6.14], [6.368, 3.982, 8.217], [7.666, 4.291, 5.941], [3.283, 7.991, 11.037], [9.73, 7.758, 7.622], [4.684, 2.269, 11.6], [4.166, 2.169, 8.233], [7.015, 9.254, 12.15], [9.373, 4.705, 7.876], [6.936, 2.618, 15.954], [1.266, 1.819, 15.643], [0.289, 0.523, 15.562], [4.89, 8.663, 6.494], [0.626, 10.078, 16.837], [3.78, 6.484, 13.754], [4.64, 1.574, 18.208], [7.152, 7.843, 11.313], [6.946, 10.342, 10.94], [3.679, 10.112, 8.332], [10.27, 10.38, 7.349], [7.487, 0.16, 9.464], [9.988, 9.17, 8.363], [6.169, 7.696, 6.949], [6.127, 0.39, 8.514], [6.137, 7.403, 10.106], [2.413, 3.953, 12.744], [9.416, 6.224, 5.592], [9.2, 7.764, 6.087], [9.565, 1.266, 12.131], [6.051, 5.806, 10.1], [2.572, 9.447, 11.004], [0.075, 9.366, 11.599], [1.127, 9.837, 10.432], [8.571, 9.499, 9.04], [10.389, 3.931, 8.888], [4.776, 8.174, 10.5], [8.484, 1.438, 9.628], [9.984, 3.302, 10.317], [2.516, 6.968, 10.054], [3.149, 7.099, 15.109], [9.216, 4.729, 6.246], [3.746, 9.859, 6.712], [6.428, 7.874, 8.573], [5.076, 3.48, 6.084], [2.205, 9.547, 6.172], [0.645, 10.102, 6.016], [0.906, 2.618, 6.346], [0.977, 9.071, 8.983], [0.717, 1.18, 5.544], [5.281, 3.425, 10.636], [3.995, 2.358, 6.613], [5.842, 6.102, 6.651], [2.51, 2.918, 6.221], [4.596, 0.791, 8.995], [4.398, 1.017, 10.567], [0.59, 2.769, 7.966], [10.373, 3.712, 5.67], [0.666, 0.887, 10.159], [10.183, 8.895, 5.321], [5.416, 6.532, 13.863], [5.783, 1.998, 12.708], [2.262, 4.702, 11.318], [9.767, 4.554, 22.857], [8.309, 9.935, 18.036], [8.091, 4.426, 19.03], [2.238, 8.799, 19.333], [1.018, 0.419, 23.15], [6.266, 8.327, 24.247], [2.762, 3.08, 24.249], [6.266, 9.801, 22.858], [2.28, 1.04, 18.859], [9.932, 2.087, 20.655], [6.266, 1.828, 22.664], [0.958, 0.612, 20.97], [8.163, 0.567, 20.95], [4.514, 1.784, 24.622], [1.016, 1.789, 24.622], [4.397, 0.805, 21.034], [4.467, 4.619, 19.155], [9.766, 3.082, 24.249], [2.768, 9.804, 22.864], [9.708, 7.093, 20.535], [6.263, 3.079, 24.249], [6.912, 8.083, 18.876], [1.016, 7.037, 24.623], [9.769, 8.332, 24.251], [6.22, 1.841, 20.467], [2.767, 1.831, 22.664], [6.858, 2.625, 18.589], [4.516, 0.417, 23.149], [4.514, 5.665, 23.143], [6.531, 8.921, 17.097], [6.269, 7.077, 22.66], [3.462, 6.359, 18.721], [8.012, 1.784, 24.62], [8.246, 1.553, 17.342], [3.272, 7.384, 12.528], [0.715, 10.178, 18.853], [8.017, 7.034, 24.616], [1.016, 5.67, 23.146], [6.254, 7.054, 20.511], [1.012, 4.231, 24.676], [9.883, 1.295, 18.784], [8.19, 3.181, 20.584], [1.332, 7.109, 17.266], [4.515, 4.225, 24.67], [2.917, 7.259, 20.505], [1.05, 6.414, 20.926], [9.772, 1.833, 22.666], [2.767, 8.329, 24.249], [9.67, 5.879, 18.784], [4.486, 5.856, 20.991], [9.895, 8.914, 19.744], [7.867, 8.416, 21.022], [8.014, 4.226, 24.672], [7.384, 8.057, 15.535], [9.769, 9.804, 22.862], [8.086, 5.876, 20.937], [6.359, 5.449, 19.087], [6.265, 4.551, 22.857], [2.658, 2.249, 20.558], [2.731, 3.639, 19.089], [4.518, 7.032, 24.616], [2.765, 7.081, 22.662], [9.777, 7.083, 22.663], [4.758, 3.221, 20.589], [8.015, 5.666, 23.145], [9.031, 3.507, 17.495], [2.763, 4.553, 22.861], [8.016, 0.415, 23.149], [4.518, 9.474, 24.674], [8.015, 9.476, 24.675], [1.018, 9.479, 24.679], [3.39, 7.451, 16.987], [4.096, 10.111, 19.212], [3.368, 4.932, 13.648], [1.033, 3.74, 13.538], [10.296, 3.563, 15.262], [4.431, 9.137, 17.245], [6.074, 0.829, 14.354], [8.388, 9.581, 13.025], [1.206, 4.329, 16.881], [6.324, 10.47, 19.509], [0.298, 5.772, 17.256], [5.404, 6.858, 16.683], [5.463, 2.418, 16.864], [6.455, 6.581, 15.284], [4.414, 1.832, 15.649], [0.945, 3.255, 20.873], [7.902, 9.65, 19.764], [5.871, 9.514, 13.231], [7.381, 5.287, 15.392], [4.651, 3.96, 17.192], [6.593, 0.341, 16.554], [9.921, 5.811, 15.888], [9.338, 1.329, 15.657], [2.644, 2.558, 17.167], [4.644, 8.355, 20.53]]}, "structure_after_r2SCAN": {"cell_angstrom": [10.5, 10.5, 30.0], "elements": "Si Si Si O O Si O Si O O O O O Si O Si O Si O O O Si O O Si O O O O O Si Si Si O Si Si O Si O O O O Si O Si O O O O O Si Si O O O Si Si O O O Si O O Si O O O O O O O O O O Hf O Hf Hf Hf O O Hf O O O O O O Hf Hf O Hf Hf O O Hf Hf O O Hf Hf Hf O O O Hf O Hf O Hf Hf O O O O O Hf O O Hf O O O O O O O O O O Hf O O O O O Hf O O Hf O O O Hf Sm O O Sm O Sm O O O V O V V O O V O O O O O O Sm O", "tags": "011111111000010101011101111100100011001111100111110000000001000010010111211122221121122112212122121221212111221211121122111121211211222121222221111111111111111111111111", "positions_angstrom": [[6.223, 4.49, 6.689], [5.327, 4.444, 9.437], [9.825, 1.688, 10.577], [3.185, 2.517, 12.251], [0.314, 10.108, 13.997], [2.445, 5.355, 9.815], [1.062, 5.045, 9.07], [9.861, 10.173, 12.686], [3.786, 4.842, 9.017], [4.187, 0.811, 6.039], [7.568, 8.087, 6.14], [6.368, 3.982, 8.217], [7.666, 4.291, 5.941], [3.336, 7.955, 11.004], [9.73, 7.758, 7.622], [4.642, 2.215, 11.583], [4.166, 2.169, 8.233], [7.041, 9.128, 12.082], [9.373, 4.705, 7.876], [7.208, 2.366, 15.962], [1.278, 1.699, 15.451], [0.415, 0.339, 15.447], [4.89, 8.663, 6.494], [0.913, 9.912, 16.695], [4.001, 6.294, 13.596], [4.869, 1.309, 18.048], [7.228, 7.747, 11.241], [6.951, 10.279, 10.938], [3.679, 10.112, 8.332], [10.27, 10.38, 7.349], [7.484, 0.148, 9.463], [9.988, 9.17, 8.363], [6.169, 7.696, 6.949], [6.127, 0.39, 8.514], [6.14, 7.362, 10.075], [2.431, 3.902, 12.655], [9.416, 6.224, 5.592], [9.2, 7.764, 6.087], [9.598, 1.228, 12.155], [5.973, 5.776, 10.107], [2.558, 9.38, 11.058], [0.014, 9.296, 11.504], [1.144, 9.803, 10.426], [8.571, 9.499, 9.04], [10.389, 3.931, 8.888], [4.83, 8.211, 10.493], [8.488, 1.419, 9.68], [10.01, 3.284, 10.324], [2.577, 6.96, 9.99], [3.442, 6.868, 14.992], [9.216, 4.729, 6.246], [3.746, 9.859, 6.712], [6.428, 7.874, 8.573], [5.076, 3.48, 6.084], [2.205, 9.547, 6.172], [0.645, 10.102, 6.016], [0.906, 2.618, 6.346], [0.977, 9.071, 8.983], [0.717, 1.18, 5.544], [5.252, 3.379, 10.624], [3.995, 2.358, 6.613], [5.842, 6.102, 6.651], [2.51, 2.918, 6.221], [4.596, 0.791, 8.995], [4.394, 0.953, 10.565], [0.59, 2.769, 7.966], [10.373, 3.712, 5.67], [0.706, 0.871, 10.2], [10.183, 8.895, 5.321], [5.652, 6.269, 13.656], [5.729, 1.955, 12.704], [2.284, 4.707, 11.268], [10.1, 4.135, 22.766], [8.634, 9.465, 17.832], [8.384, 4.084, 19.022], [2.521, 8.445, 19.308], [1.35, -0.0, 23.06], [6.599, 7.908, 24.156], [3.095, 2.662, 24.159], [6.599, 9.382, 22.767], [2.558, 0.688, 18.764], [10.239, 1.66, 20.576], [6.599, 1.41, 22.574], [1.255, 0.201, 20.868], [8.494, 0.121, 20.882], [4.847, 1.365, 24.532], [1.349, 1.37, 24.532], [4.766, 0.407, 20.945], [4.809, 4.202, 19.09], [10.099, 2.664, 24.159], [3.1, 9.385, 22.773], [10.029, 6.735, 20.461], [6.596, 2.66, 24.158], [7.098, 7.824, 18.766], [1.349, 6.618, 24.532], [10.102, 7.913, 24.161], [6.569, 1.502, 20.426], [3.1, 1.412, 22.573], [7.044, 2.416, 18.559], [4.849, -0.002, 23.058], [4.847, 5.247, 23.052], [6.914, 8.564, 16.868], [6.602, 6.658, 22.57], [3.832, 5.97, 18.651], [8.345, 1.365, 24.53], [8.423, 1.199, 17.348], [3.424, 7.248, 12.45], [1.031, 9.809, 18.717], [8.35, 6.615, 24.525], [1.348, 5.252, 23.056], [6.55, 6.699, 20.419], [1.345, 3.812, 24.585], [10.097, 0.862, 18.714], [8.495, 2.766, 20.537], [1.734, 6.869, 17.219], [4.848, 3.806, 24.58], [3.23, 6.871, 20.404], [1.37, 6.038, 20.835], [10.105, 1.414, 22.575], [3.1, 7.911, 24.159], [9.967, 5.58, 18.722], [4.816, 5.454, 20.909], [10.165, 8.562, 19.621], [8.18, 8.017, 20.876], [8.347, 3.808, 24.581], [7.683, 7.668, 15.267], [10.102, 9.385, 22.772], [8.425, 5.479, 20.856], [6.674, 5.146, 18.998], [6.598, 4.132, 22.767], [2.974, 1.879, 20.463], [3.032, 3.302, 19.026], [4.85, 6.613, 24.525], [3.098, 6.662, 22.572], [10.11, 6.664, 22.573], [5.042, 2.828, 20.552], [8.348, 5.247, 23.054], [9.279, 3.144, 17.494], [3.096, 4.134, 22.77], [8.349, -0.003, 23.059], [4.851, 9.055, 24.584], [8.348, 9.057, 24.584], [1.351, 9.06, 24.589], [3.836, 6.968, 16.852], [4.458, 9.739, 19.052], [3.533, 4.761, 13.514], [1.063, 3.767, 13.475], [10.176, 3.522, 15.141], [4.831, 8.645, 17.088], [6.58, 0.704, 14.158], [8.382, 9.585, 13.004], [1.365, 4.138, 16.802], [6.76, 10.288, 19.29], [0.599, 5.609, 17.217], [5.804, 6.302, 16.425], [5.66, 2.184, 16.738], [6.8, 6.182, 14.983], [4.694, 1.607, 15.487], [1.247, 2.841, 20.776], [8.236, 9.246, 19.592], [5.922, 9.318, 13.194], [7.811, 4.907, 14.883], [4.847, 3.717, 17.057], [6.835, -0.009, 16.452], [10.11, 5.771, 15.932], [9.398, 0.983, 15.615], [2.793, 2.268, 16.997], [4.954, 7.972, 20.488]]}, "notes_on_the_results": {"known_limit": "Where our DFT code holds a lanthanide's 4f shell in the core, it uses pslibrary's PAW files with an added f projector. That projector was set by agreement with VASP, so a repeat in VASP isn't wholly independent. "}, "run_times": ["melt and quench of 2 cells with the learned potential PET-MAD, 64 runs (168 atoms): 2,203 to 5,305 s each on 4 vCPUs (AMD EPYC, Intel Xeon).", "r²SCAN relaxation in our DFT code, 128 runs (168 atoms): 153 to 782 s each on 16 vCPUs (AMD EPYC, Intel Xeon).", "HSE06 single point in our DFT code, 4 runs (168 atoms): 536 to 917 s each on 16 vCPUs (AMD EPYC)."]}